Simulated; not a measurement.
{"formula": "Ge2TeSe", "space_group": "Pm", "property": "point defect", "of": {"defect": "interstitial H"}, "method": {"name": "HSE06 supercell at one k-point, with the atoms held where r²SCAN+rVV10 left them after a search in PBEsol, and corrected for its size", "program": "VASP 6.6.1, with our DFT code for the band gap and the permittivities, and pydefect 0.10.1 for the correction", "known_error": "Hydrogen's levels were 0.09 eV from measured ones on average in eight semiconductors; those tests had no host whose gap r²SCAN closes."}, "notes": ["Charges from +1 to −1 were calculated, in a supercell of 48 atoms whose images lie 11.1 Å apart. There, at one mean-value k-point, away from Γ, VASP relaxed twelve defect structures with PBEsol, and then, with r²SCAN+rVV10, the best at each charge that the defect held. A relaxation stops, often at its first step in the second functional, once it is predicted to gain under 4 meV more in the first or 8 meV in the second, and that gain is counted. One that runs out of steps may have up to 50 meV left. The size correction (after Kumagai and Oba) uses a static permittivity of 37 to 99 by axis, from our DFT code's perturbation theory with r²SCAN. That functional gives this crystal next to no gap, so the permittivity is a rough one, from a coarse k-mesh that avoids the points of high symmetry.", "A shallow level's depth isn't the hybrid's own, since the model takes its mass and permittivity from the study in r²SCAN."], "caution": "Some of these results are doubtful; see the notes after them.", "values": {"host_band_gap_eV": 0.2, "stable_charges": [0, -1], "transition_levels": [{"charges": "0/-1", "above_valence_band_eV": 0.0, "below_conduction_band_eV": 0.2, "kind": "shallow acceptor"}]}, "structure": {"cell": {"a": 4.276, "b": 4.045, "c": 5.91, "beta": 94.32}, "sites": [["Ge", "1a", 0, 0, 0], ["Ge", "1b", 0.4645, 0.5, 0.4688], ["Te", "1a", 0.9223, 0, 0.5162], ["Se", "1b", 0.3965, 0.5, 0.03]], "relaxed_in": "r²SCAN+rVV10", "starting_structure": "an ordered model of a disordered alloy, made by putting other elements into a structure from the Materials Project or the Crystallography Open Database and relaxing it with the learned potential PET-OMat"}, "ground_state": {"method": "r²SCAN+rVV10", "program": "our DFT code", "energy_above_hull_meV_per_atom": 58, "magnetic_order": "none"}, "notes_on_the_results": {"notes": ["VASP then ran HSE06 on three of the defect's structures and on the perfect cell, with the atoms held. Those are the states that were stable in r²SCAN or might become so, and the hybrid hasn't tested any other charge. The valence-band top is the perfect cell's highest level, moved by r²SCAN's step from its k-point to the true top, and the gap of 0.2 eV is HSE06's by our DFT code. Spin–orbit coupling is left out, and may narrow that gap by up to a few tenths of an eV.", "As the Fermi level rises through the gap, the defect's charge goes from 0 to −1. (0/−1) is shallow: no deeper state of its hole was found, and a hydrogen-like model with a calculated band mass of 0.11 free-electron masses binds it by under 0.01 eV. No positive state was found to be stable in the gap (though the crossing (+1/−1) lies only 0.10 eV inside the valence band).", "Counting from the valence-band top, the study from r²SCAN+rVV10's energies, in the same gap, has (0/−1) shallow, under 0.01 eV from the valence-band top by a hydrogen-like model.", "At a charge of −1, it has 2 Ge at 1.71 to 1.87 Å, and one Se atom has moved 0.8 Å away from it.", "Only its likeliest places were calculated, so a lower one may have been missed. With so narrow a gap in r²SCAN the bands are far from parabolic, so the band mass is rough, and so is a shallow level's depth. Only the nearest neighbours are listed, so longer bonds may be left out.", "In r²SCAN+rVV10 the crystal's bands meet or nearly do, so its step to the valence-band top is rough.", "The remaining notes are on the crystal's structure and ground state.", "The ground state's bands, in r²SCAN+rVV10, touch or overlap only slightly, and that functional can close a real gap."]}, "run_times": {"this_property": ["Our DFT code, r²SCAN single point, 2 runs (4 atoms): 5 s (90 k-points) and 8 s (350 k-points) on 4 vCPUs (AMD EPYC).", "Our DFT code, r²SCAN single point with band energies, 6 runs (4 atoms): from 6 s (216 k-points, bands at 20 k-points) to 15 s (216 k-points, bands at 339 k-points) on 4 vCPUs (AMD EPYC), summing to 53 s.", "Our DFT code, r²SCAN single point with band energies (4 atoms, 216 k-points, bands at 2,024 k-points): 24 s on 16 vCPUs (AMD EPYC).", "Our DFT code, HSE06 single point with band energies, 4 runs (4 atoms, 168 k-points): from 54 s (bands at 3 k-points) to 3.1 min (bands at 9 k-points) on 16 vCPUs, summing to 6.4 min.", "Our DFT code, r²SCAN DFPT permittivity and Born charges with their ground state (4 atoms, 72 k-points): 79 s on 4 vCPUs (AMD EPYC).", "Our DFT code, r²SCAN DFPT Γ-point phonons with their ground state (4 atoms, 72 k-points): 3.1 min on 4 vCPUs (AMD EPYC).", "pydefect, finite-size charge corrections, 14 runs: 2 to 3 s each on 4 vCPUs, summing to 35 s.", "Its runs, timed or not, include those on the perfect crystal, and the semilocal search for the defect's structures."]}}